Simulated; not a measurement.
{"formula": "Pu3TeCl7", "space_group": "P3m1", "property": "band gap", "method": {"name": "HSE06, without phonons or spin–orbit coupling", "program": "dft", "known_error": "We have no test on such magnets, and in our tests on four magnetic dioxides of actinides HSE06 missed the measured gap by 0.3 eV on average."}, "notes": ["The least direct gap is taken within one spin.", "Spin–orbit coupling, which is left out, splits a partly filled f shell, and may change this gap markedly.", "The remaining notes are on the crystal's structure and ground state.", "A partly filled 5f shell has several states in r²SCAN, and a calculation can end in one that is up to 0.1 eV per atom above the lowest, with another gap and another ranking of the magnetic orders.", "r²SCAN puts the filled 5f levels of plutonium too high and the empty ones too low, so the real gap may be much wider than r²SCAN's, as it was by 1.5 to 2 eV in our tests of three dioxides.", "r²SCAN+rVV10 can choose the wrong magnetic order, or give one to a crystal that really has none."], "caution": "The crystal's structure or ground state is in some doubt; see the notes after the results.", "structure": {"cell": {"a": 8.429, "c": 6.17}, "sites": [["Pu", "3d", 0.1654, 0.8346, 0], ["Te", "1a", 0, 0, 0.3005], ["Cl", "1b", "1/3", "2/3", 0.757], ["Cl", "3d", 0.4829, 0.5171, 0.2297], ["Cl", "3d", 0.8397, 0.1603, 0.7846]], "relaxed_in": "r²SCAN+rVV10", "starting_structure": "a calculated one from the Alexandria database"}, "values": {"band_gap_eV": 2.72, "gap_type": "indirect", "valence_top_at": "A", "conduction_bottom_at": "H", "least_direct_gap_eV": 2.78, "least_direct_gap_at": "A", "band_gap_with_spin_orbit_eV": null}, "ground_state": {"method": "r²SCAN+rVV10", "program": "dft", "energy_above_hull_meV_per_atom": 133, "band_gap_eV": 0.94, "band_gap_with_spin_orbit_eV": 0.76, "magnetic_order": "ferromagnetic", "kind_of_order_is_decided_in_this_method": false}, "notes_on_the_results": {"notes": ["Both edges belong to the majority spin.", "HSE06 with spin–orbit coupling isn't set up here for magnets. The change that the coupling makes in r²SCAN+rVV10 would leave a gap of 2.55 eV, but what it does to this partly filled shell there needn't hold in HSE06.", "The remaining notes are on the crystal's structure and ground state.", "The ground state's moments on plutonium are the spins alone, without the orbital moments that spin–orbit coupling brings. The real moments on plutonium, and their order, may be quite different, or they may vanish.", "The magnetic order is undecided, since the lowest states are too close to rank with confidence."]}, "run_times": {"this_property": ["HSE06 single point with band energies (11 atoms, 36 k-points, bands at 2 k-points, spin-polarised): 9.2 min on 16 vCPUs (Intel Xeon).", "HSE06 single point with band energies (11 atoms, 36 k-points, bands at 2 k-points, spin-polarised): 3.8 min on 32 vCPUs (Intel Xeon).", "PBEsol+U single point, 2 runs (11 atoms, 9 k-points, spin-polarised): 17 to 30 s each on 4 vCPUs (Intel Xeon).", "PBEsol+U search for the lowest filling of the orbitals (11 atoms, 9 k-points, spin-polarised, light settings): 63 s on 4 vCPUs (Intel Xeon).", "Together these used 4.6 vCPU-hours."]}}